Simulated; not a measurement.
{"series": "IrF5*, on the clean faces of conductors", "what_changes": "the face", "about": "These values are gathered from the members' own records, and the series may have further members that aren't given here. A pair of members is compared in the methods that have both. The methods disagree on it if two put it in opposite orders, each by more than any stated margin, and it's otherwise too close to tell if one is within that margin. Signs are counted likewise. A percentage is null where the mean size is within the margin. Agreement between methods doesn't show that they're right.", "quantities": [{"quantity": "the energy of IrF5(g) → IrF5*, in eV", "methods_and_checks": ["Plane-wave PAW DFT. rev-vdW-DF2 made the structures and vibrations, from starts that learned potentials proposed, and r²SCAN+rVV10, optB88-vdW and RPBE are single points on those structures. optB88-vdW is close kin to rev-vdW-DF2, so their agreement shows little, and RPBE has no dispersion, so it binds large fragments too weakly. A star marks what is adsorbed. Each fragment is alone in its cell on a clean face, where a film that grows is crowded and rough. Energies are electronic, with no zero-point energy unless they say so. Against 9 binding energies of H, O and small molecules on Ru, Rh and Ir, derived from measurements, the mean absolute error was 0.33 eV (29% of the mean size) in rev-vdW-DF2, 0.49 (43%) in r²SCAN+rVV10, 0.33 (29%) in optB88-vdW and 0.29 (25%) in RPBE. In rev-vdW-DF2, all of them were too strong. RPBE's error is mostly that of NH₃ and two alkanes, which it binds too weakly or not at all. In rev-vdW-DF2, 7 differences between them of over 0.2 eV (0.61 on average) were 25% off, and 100% had the right sign. So rev-vdW-DF2 missed our pass mark (0.2 eV and 25%, with differences under 50% off and 85% right in sign). Trends between faces are barely tested. No measured case had a halogen, a precursor or a large ligand, or was on Mo or a compound. In all 26 whole reactions that were checked against tabulated enthalpies (of metal halides, carbonyls and RuO₄), all four methods put the way from the gaseous precursor to the film too far uphill, by a mean 1.6 to 1.9 eV a molecule (47% to 57% of the mean size). Their spread doesn't show this error, and how it's shared among the steps is unknown."], "members": [{"member": "Ir(100)", "rev-vdW-DF2": -4.16, "r²SCAN+rVV10": -4.77, "optB88-vdW": -4.21, "RPBE": -2.74}, {"member": "Ir(111)", "rev-vdW-DF2": -3.65, "r²SCAN+rVV10": -4.31, "optB88-vdW": -3.72, "RPBE": -2.15}, {"member": "Ir(211)", "rev-vdW-DF2": -4.46, "r²SCAN+rVV10": -5.21, "optB88-vdW": -4.54, "RPBE": -2.9}, {"member": "IrAl(110)", "note": "In DFT 1 of its 2 starts didn't stay whole, and the lowest of those became IrF4* + F*, so this minimum may be a high and short-lived one, whose energy is no guide to how strongly the face binds it.", "rev-vdW-DF2": -5.98, "r²SCAN+rVV10": -6.24, "optB88-vdW": -6.32, "RPBE": -4.63}, {"member": "IrSi(011)", "note": "In DFT 1 of its 2 starts didn't stay whole, and the lowest of those became IrF* + 4 F*, so this minimum may be a high and short-lived one, whose energy is no guide to how strongly the face binds it.", "rev-vdW-DF2": -5.73, "r²SCAN+rVV10": -6.37, "optB88-vdW": -5.86, "RPBE": -4.42}], "agreement": {"margin": 0.05, "all methods but RPBE": {"on_each_member's_sign": {"agree": 5, "disagree": 0}, "on_each_pair's_order": {"agree": 9, "disagree": 1}}, "all methods": {"on_each_member's_sign": {"agree": 5, "disagree": 0}, "on_each_pair's_order": {"agree": 9, "disagree": 1}}, "r²SCAN+rVV10 against rev-vdW-DF2": {"on_each_member's_sign": {"agree": 5, "disagree": 0}, "on_each_pair's_order": {"agree": 9, "disagree": 1}, "mean_difference": -0.584, "mean_absolute_difference_as_percent_of_the_mean_size": 12.2, "mean_absolute_difference_in_changes_between_members_as_percent_of_their_mean_size": 16.5}, "optB88-vdW against rev-vdW-DF2": {"on_each_member's_sign": {"agree": 5, "disagree": 0}, "on_each_pair's_order": {"agree": 10, "disagree": 0}, "mean_difference": -0.134, "mean_absolute_difference_as_percent_of_the_mean_size": 2.8, "mean_absolute_difference_in_changes_between_members_as_percent_of_their_mean_size": 10.3}, "RPBE against rev-vdW-DF2": {"on_each_member's_sign": {"agree": 5, "disagree": 0}, "on_each_pair's_order": {"agree": 10, "disagree": 0}, "mean_difference": 1.43, "mean_absolute_difference_as_percent_of_the_mean_size": 29.8, "mean_absolute_difference_in_changes_between_members_as_percent_of_their_mean_size": 10.4}}}]}